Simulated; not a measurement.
{"series": "P adatoms on bare faces of compounds and semiconductors", "what_changes": "the substrate", "about": "These values are gathered from the members' own records, and the series may have further members that aren't given here. A pair of members is compared in the methods that have both. The methods disagree on it if two put it in opposite orders, each by more than any stated margin, and it's otherwise too close to tell if one is within that margin. Signs are counted likewise. A percentage is null where the mean size is within the margin. Agreement between methods doesn't show that they're right.", "quantities": [{"quantity": "barrier for hopping, in the easiest direction, in eV", "methods_and_checks": ["Plane-wave PAW in the DFT code. Sites and paths were searched on a learned potential that was corrected to each member's first method, and were converged in every semilocal one, while any hybrid's values are single points. A barrier for hopping is the highest saddle on the lowest route that was found from the adatom's lowest site to a copy of it, less that site's energy. On flat faces, mostly of metals, r²SCAN+rVV10's barriers have a median error of 26% against 87 measurements, which misses our mark of 20%. Only 9 of them weren't on metals."], "members": [{"member": "bare AlN(10-10)", "note": "Its own record lists a doubt.", "r²SCAN+rVV10": 1.318, "rev-vdW-DF2": 1.191, "PBEsol": 1.07, "HSE06": 1.413}, {"member": "bare CoSi₂(111), ending in a Si–Co–Si trilayer", "r²SCAN+rVV10": 0.335, "rev-vdW-DF2": 0.311, "RPBE": 0.404}, {"member": "bare GaAs(110)", "note": "Its own record lists a doubt, and the adatom is only metastable on the surface. A rearranged structure has an adsorption energy of -2.42 eV in r²SCAN+rVV10.", "r²SCAN+rVV10": 0.743, "rev-vdW-DF2": 0.489, "PBEsol": 0.474, "HSE06": 0.769}, {"member": "bare GaN(10-10)", "note": "Its own record lists a doubt.", "r²SCAN+rVV10": 1.598, "rev-vdW-DF2": 1.235, "PBEsol": 1.178, "HSE06": 1.782}, {"member": "bare InP(110)", "r²SCAN+rVV10": 0.639, "rev-vdW-DF2": 0.524, "PBEsol": 0.544, "HSE06": 0.742}, {"member": "bare MgO(100)", "PBEsol": 1.201}, {"member": "bare NiAl(110)", "r²SCAN+rVV10": 0.733, "rev-vdW-DF2": 0.645, "RPBE": 0.626}, {"member": "bare NiSi(010), in the setting Pnma, whose b is the shortest axis", "note": "Its own record lists a doubt.", "r²SCAN+rVV10": 0.895, "rev-vdW-DF2": 0.772, "RPBE": 0.73}, {"member": "bare RuAl(110)", "note": "Its own record lists a doubt.", "rev-vdW-DF2": 1.154, "r²SCAN+rVV10": 1.269, "RPBE": 1.122}, {"member": "bare Si(100), with buckled dimers (p(2×2))", "note": "Its own record lists a doubt, and the adatom is only metastable on the surface. A rearranged structure has an adsorption energy of -4.37 eV in r²SCAN+rVV10.", "r²SCAN+rVV10": 1.103, "rev-vdW-DF2": 1.019, "PBEsol": 0.981, "HSE06": 1.1}, {"member": "bare TaC(100)", "r²SCAN+rVV10": 0.962, "rev-vdW-DF2": 0.906, "RPBE": 0.844}, {"member": "bare TiN(100)", "note": "Its own record lists a doubt.", "r²SCAN+rVV10": 1.321, "rev-vdW-DF2": 1.357, "RPBE": 1.194}, {"member": "bare TiN(111), ending in Ti", "note": "Its own record lists a doubt.", "rev-vdW-DF2": 0.228, "r²SCAN+rVV10": 0.255, "RPBE": 0.212}, {"member": "bare WC(0001), ending in W", "r²SCAN+rVV10": 0.615, "rev-vdW-DF2": 0.698, "RPBE": 0.62}, {"member": "bare ZrN(100)", "note": "Its own record lists a doubt.", "r²SCAN+rVV10": 1.328, "rev-vdW-DF2": 1.378, "RPBE": 1.19}, {"member": "bare anatase TiO₂(101)", "note": "Its own record lists a doubt.", "r²SCAN+rVV10": 1.059, "rev-vdW-DF2": 1.076, "PBEsol": 1.277, "HSE06": 0.624}, {"member": "bare cubic TaN(100), distorted", "note": "Its own record lists a doubt, and the adatom is only metastable on the surface. A rearranged structure has an adsorption energy of -4.29 eV in rev-vdW-DF2."}, {"member": "bare monoclinic HfO₂(-111)", "r²SCAN+rVV10": 1.343, "rev-vdW-DF2": 1.169, "PBEsol": 1.162, "HSE06": 1.487}, {"member": "bare tetragonal W₂N(001), of the β-Mo₂N type", "note": "Its own record lists a doubt.", "rev-vdW-DF2": 2.169, "r²SCAN+rVV10": 2.309, "RPBE": 2.075}, {"member": "bare wurtzite ZnO(10-10)", "note": "Its own record lists a doubt.", "r²SCAN+rVV10": 0.951, "rev-vdW-DF2": 0.735, "PBEsol": 0.773, "HSE06": 1.094}, {"member": "bare β-Mo₂N(001)", "note": "Its own record lists a doubt.", "rev-vdW-DF2": 2.116, "r²SCAN+rVV10": 2.274, "RPBE": 2.085}, {"member": "bare β-Si₃N₄(0001)", "note": "Its own record lists a doubt.", "r²SCAN+rVV10": 1.747, "rev-vdW-DF2": 1.954, "HSE06": 1.969}, {"member": "bare θ-TaN(0001), ending in Ta", "note": "Its own record lists a doubt.", "rev-vdW-DF2": 0.739, "r²SCAN+rVV10": 0.639, "RPBE": 0.678}]}, {"quantity": "barrier for hopping, in any other direction, in eV", "methods_and_checks": ["Plane-wave PAW in the DFT code. Sites and paths were searched on a learned potential that was corrected to each member's first method, and were converged in every semilocal one, while any hybrid's values are single points. A barrier for hopping is the highest saddle on the lowest route that was found from the adatom's lowest site to a copy of it, less that site's energy. On flat faces, mostly of metals, r²SCAN+rVV10's barriers have a median error of 26% against 87 measurements, which misses our mark of 20%. Only 9 of them weren't on metals."], "members": [{"member": "bare AlN(10-10)", "note": "Its own record lists a doubt.", "r²SCAN+rVV10": 2.072, "rev-vdW-DF2": 2.06, "PBEsol": 2.29, "HSE06": 2.257}, {"member": "bare GaAs(110)", "note": "Its own record lists a doubt, and the adatom is only metastable on the surface. A rearranged structure has an adsorption energy of -2.42 eV in r²SCAN+rVV10.", "r²SCAN+rVV10": 1.301, "rev-vdW-DF2": 1.23, "PBEsol": 1.15, "HSE06": 1.3}, {"member": "bare GaN(10-10)", "note": "Its own record lists a doubt.", "rev-vdW-DF2": 2.08}, {"member": "bare InP(110)", "r²SCAN+rVV10": 0.934, "rev-vdW-DF2": 0.867, "PBEsol": 0.86, "HSE06": 0.94}, {"member": "bare NiSi(010), in the setting Pnma, whose b is the shortest axis", "note": "Its own record lists a doubt.", "r²SCAN+rVV10": 1.387, "rev-vdW-DF2": 1.156, "RPBE": 1.07}, {"member": "bare monoclinic HfO₂(-111)", "r²SCAN+rVV10": 1.475, "rev-vdW-DF2": 1.247, "PBEsol": 1.165, "HSE06": 1.733}, {"member": "bare monoclinic ZrO₂(-111)", "note": "Its own record lists a doubt.", "r²SCAN+rVV10": 1.403, "rev-vdW-DF2": 1.223, "HSE06": 1.545}, {"member": "bare tetragonal W₂N(001), of the β-Mo₂N type", "note": "Its own record lists a doubt.", "rev-vdW-DF2": 2.208, "r²SCAN+rVV10": 2.309, "RPBE": 2.257}, {"member": "bare wurtzite ZnO(10-10)", "note": "Its own record lists a doubt.", "rev-vdW-DF2": 1.93, "PBEsol": 1.874}], "agreement": {"margin": 0.02, "all methods": {"on_each_member's_sign": {"agree": 8, "disagree": 0}, "on_each_pair's_order": {"agree": 21, "disagree": 1, "too_close_to_tell": 3}}, "r²SCAN+rVV10 against rev-vdW-DF2": {"on_each_member's_sign": {"agree": 7, "disagree": 0}, "on_each_pair's_order": {"agree": 17, "disagree": 1, "too_close_to_tell": 3}, "mean_difference": 0.127, "mean_absolute_difference_as_percent_of_the_mean_size": 8.9, "mean_absolute_difference_in_changes_between_members_as_percent_of_their_mean_size": 18.6}, "PBEsol against rev-vdW-DF2": {"on_each_member's_sign": {"agree": 5, "disagree": 0}, "on_each_pair's_order": {"agree": 9, "disagree": 0, "too_close_to_tell": 1}, "mean_difference": 0.001, "mean_absolute_difference_as_percent_of_the_mean_size": 6.2, "mean_absolute_difference_in_changes_between_members_as_percent_of_their_mean_size": 22.6}, "HSE06 against rev-vdW-DF2": {"on_each_member's_sign": {"agree": 5, "disagree": 0}, "on_each_pair's_order": {"agree": 8, "disagree": 0, "too_close_to_tell": 2}, "mean_difference": 0.23, "mean_absolute_difference_as_percent_of_the_mean_size": 17.3, "mean_absolute_difference_in_changes_between_members_as_percent_of_their_mean_size": 44.9}, "RPBE against rev-vdW-DF2": {"on_each_member's_sign": {"agree": 2, "disagree": 0}, "on_each_pair's_order": {"agree": 1, "disagree": 0}, "mean_difference": -0.0185, "mean_absolute_difference_as_percent_of_the_mean_size": 4.0, "mean_absolute_difference_in_changes_between_members_as_percent_of_their_mean_size": 12.8}}}, {"quantity": "adsorption energy, in eV", "methods_and_checks": ["Plane-wave PAW in the DFT code. Sites and paths were searched on a learned potential that was corrected to each member's first method, and were converged in every semilocal one, while any hybrid's values are single points. An adsorption energy is from the clean slab and the free atom, and is negative where the atom binds. Against 26 measured adsorption energies of metal atoms, nearly all on metals, r²SCAN+rVV10's median error is 26% (0.53 eV; always guessing the measured median gives 15%), and it binds too strongly in 21. That misses our mark of 10%."], "members": [{"member": "bare AlN(10-10)", "note": "Its own record lists a doubt.", "r²SCAN+rVV10": -2.868, "rev-vdW-DF2": -2.926, "PBEsol": -3.091, "HSE06+D3(BJ)": -3.052}, {"member": "bare CoSi₂(111), ending in a Si–Co–Si trilayer", "r²SCAN+rVV10": -4.175, "rev-vdW-DF2": -4.082, "RPBE": -3.697}, {"member": "bare GaAs(110)", "note": "Its own record lists a doubt, and the adatom is only metastable on the surface. A rearranged structure has an adsorption energy of -2.42 eV in r²SCAN+rVV10.", "r²SCAN+rVV10": -2.272, "rev-vdW-DF2": -2.395, "PBEsol": -2.611, "HSE06+D3(BJ)": -2.356}, {"member": "bare GaN(10-10)", "note": "Its own record lists a doubt.", "r²SCAN+rVV10": -2.875, "rev-vdW-DF2": -2.958, "PBEsol": -3.049, "HSE06+D3(BJ)": -2.993}, {"member": "bare Ge(100), with buckled dimers (p(2×2))", "note": "Its own record lists a doubt, and the adatom is only metastable on the surface. A rearranged structure has an adsorption energy of -3.55 eV in r²SCAN+rVV10.", "r²SCAN+rVV10": -3.277, "rev-vdW-DF2": -3.44, "PBEsol": -3.592, "HSE06+D3(BJ)": -3.248}, {"member": "bare InAs(110)", "note": "Its own record lists a doubt, and the adatom is only metastable on the surface.", "r²SCAN+rVV10": -2.208, "rev-vdW-DF2": -2.344, "PBEsol": -2.542, "HSE06+D3(BJ)": -2.258}, {"member": "bare InP(110)", "r²SCAN+rVV10": -2.334, "rev-vdW-DF2": -2.432, "PBEsol": -2.642, "HSE06+D3(BJ)": -2.369}, {"member": "bare MgO(100)", "r²SCAN+rVV10": -1.298, "rev-vdW-DF2": -1.278, "PBEsol": -1.465, "HSE06+D3(BJ)": -1.46}, {"member": "bare NiAl(110)", "r²SCAN+rVV10": -4.545, "rev-vdW-DF2": -4.443, "RPBE": -3.901}, {"member": "bare NiSi(010), in the setting Pnma, whose b is the shortest axis", "note": "Its own record lists a doubt.", "r²SCAN+rVV10": -4.892, "rev-vdW-DF2": -4.781, "RPBE": -4.17}, {"member": "bare RuAl(110)", "note": "Its own record lists a doubt.", "rev-vdW-DF2": -5.444, "r²SCAN+rVV10": -5.557, "RPBE": -4.877}, {"member": "bare Si(100), with buckled dimers (p(2×2))", "note": "Its own record lists a doubt, and the adatom is only metastable on the surface. A rearranged structure has an adsorption energy of -4.37 eV in r²SCAN+rVV10.", "r²SCAN+rVV10": -3.981, "rev-vdW-DF2": -3.883, "PBEsol": -4.314, "HSE06+D3(BJ)": -3.954}, {"member": "bare TaC(100)", "r²SCAN+rVV10": -4.291, "rev-vdW-DF2": -4.302, "RPBE": -3.688}, {"member": "bare TiN(100)", "note": "Its own record lists a doubt.", "r²SCAN+rVV10": -3.767, "rev-vdW-DF2": -3.747, "RPBE": -3.058}, {"member": "bare TiN(111), ending in Ti", "note": "Its own record lists a doubt.", "rev-vdW-DF2": -5.867, "r²SCAN+rVV10": -5.843, "RPBE": -5.268}, {"member": "bare WC(0001), ending in W", "r²SCAN+rVV10": -5.789, "rev-vdW-DF2": -5.826, "RPBE": -5.183}, {"member": "bare ZrN(100)", "note": "Its own record lists a doubt.", "r²SCAN+rVV10": -4.617, "rev-vdW-DF2": -4.474, "RPBE": -3.855}, {"member": "bare anatase TiO₂(101)", "note": "Its own record lists a doubt.", "r²SCAN+rVV10": -1.919, "rev-vdW-DF2": -2.295, "PBEsol": -2.709, "HSE06+D3(BJ)": -1.329}, {"member": "bare cubic TaN(100), distorted", "note": "Its own record lists a doubt, and the adatom is only metastable on the surface. A rearranged structure has an adsorption energy of -4.29 eV in rev-vdW-DF2.", "rev-vdW-DF2": -3.923}, {"member": "bare monoclinic HfO₂(-111)", "r²SCAN+rVV10": -1.984, "rev-vdW-DF2": -1.996, "PBEsol": -2.182, "HSE06+D3(BJ)": -2.142}, {"member": "bare monoclinic ZrO₂(-111)", "note": "Its own record lists a doubt.", "r²SCAN+rVV10": -2.047, "rev-vdW-DF2": -2.08, "PBEsol": -2.26, "HSE06+D3(BJ)": -2.221}, {"member": "bare tetragonal W₂N(001), of the β-Mo₂N type", "note": "Its own record lists a doubt.", "rev-vdW-DF2": -5.957, "r²SCAN+rVV10": -6.125, "RPBE": -5.366}, {"member": "bare wurtzite ZnO(10-10)", "note": "Its own record lists a doubt.", "r²SCAN+rVV10": -2.385, "rev-vdW-DF2": -2.654, "PBEsol": -2.822, "HSE06+D3(BJ)": -2.463}, {"member": "bare α-quartz SiO₂(0001), closed by siloxane bridges", "note": "Its own record lists a doubt.", "r²SCAN+rVV10": -0.111, "rev-vdW-DF2": -0.123, "PBEsol": -0.015, "HSE06+D3(BJ)": -0.175}, {"member": "bare β-Mo₂N(001)", "note": "Its own record lists a doubt.", "rev-vdW-DF2": -5.794, "r²SCAN+rVV10": -5.884, "RPBE": -5.14}, {"member": "bare β-Si₃N₄(0001)", "note": "Its own record lists a doubt.", "r²SCAN+rVV10": -3.934, "rev-vdW-DF2": -4.113, "PBEsol": -4.524, "HSE06+D3(BJ)": -4.153}, {"member": "bare θ-TaN(0001), ending in Ta", "note": "Its own record lists a doubt.", "rev-vdW-DF2": -6.158, "r²SCAN+rVV10": -6.235, "RPBE": -5.621}], "agreement": {"margin": 0.02, "all methods": {"on_each_member's_sign": {"agree": 25, "disagree": 0, "too_close_to_tell": 1}, "on_each_pair's_order": {"agree": 311, "disagree": 12, "too_close_to_tell": 2}}, "r²SCAN+rVV10 against rev-vdW-DF2": {"on_each_member's_sign": {"agree": 26, "disagree": 0}, "on_each_pair's_order": {"agree": 318, "disagree": 6, "too_close_to_tell": 1}, "mean_difference": 0.0223, "mean_absolute_difference_as_percent_of_the_mean_size": 2.8, "mean_absolute_difference_in_changes_between_members_as_percent_of_their_mean_size": 8.0}, "PBEsol against rev-vdW-DF2": {"on_each_member's_sign": {"agree": 13, "disagree": 0, "too_close_to_tell": 1}, "on_each_pair's_order": {"agree": 87, "disagree": 4}, "mean_difference": -0.207, "mean_absolute_difference_as_percent_of_the_mean_size": 8.9, "mean_absolute_difference_in_changes_between_members_as_percent_of_their_mean_size": 13.0}, "HSE06+D3(BJ) against rev-vdW-DF2": {"on_each_member's_sign": {"agree": 14, "disagree": 0}, "on_each_pair's_order": {"agree": 86, "disagree": 4, "too_close_to_tell": 1}, "mean_difference": 0.0531, "mean_absolute_difference_as_percent_of_the_mean_size": 6.7, "mean_absolute_difference_in_changes_between_members_as_percent_of_their_mean_size": 23.2}, "RPBE against rev-vdW-DF2": {"on_each_member's_sign": {"agree": 12, "disagree": 0}, "on_each_pair's_order": {"agree": 64, "disagree": 1, "too_close_to_tell": 1}, "mean_difference": 0.588, "mean_absolute_difference_as_percent_of_the_mean_size": 11.6, "mean_absolute_difference_in_changes_between_members_as_percent_of_their_mean_size": 8.3}}}]}